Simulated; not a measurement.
{"formula": "Zr3NbC2N2", "space_group": "R-3m", "property": "electron–phonon coupling and superconductivity", "method": {"name": "Harmonic phonons and their coupling to the electrons by linear response in r²SCAN, without spin–orbit coupling, and then the isotropic Eliashberg equations, with an assumed μ* of 0.13, the conventional value (arXiv:cond-mat/9604124), which we take at the phonons' root mean square energy", "program": "dft", "known_error": "In our tests on 39 superconductors it gave 0.3 to 5.5 times the measured transition temperature, and typically 1.3 times, on 20 its λ was typically 1.5 times the value inferred from experiment, and a few metals that hardly superconduct, or don't, got transitions of up to 12 K."}, "notes": ["The mesh of phonons stands for a supercell 13 Å wide. The electrons' smearing of 0.4 eV, with which the phonons were calculated, can hide a weak charge-density wave. For the sums over the Fermi surface, the phonons and their coupling were interpolated onto a much denser mesh.", "Our own script gets the gap at 0 K, which is Δ and not 2Δ, from the isotropic transition by Mitrović's fit, the coherence length from that gap, and the penetration depth from λ and the plasma energy, as means over directions for a crystal without defects."], "caution": "Some of these results are doubtful; see the notes after them.", "values": {"electron_phonon_coupling_lambda": 0.73, "lambda_by_the_element_that_moves": {"Zr": 0.35, "Nb": 0.12, "C": 0.1, "N": 0.16}, "three_lowest_branches_share_of_lambda_percent": 25, "most_strongly_coupled_share_of_the_zone_that_gives_half_of_lambda_percent": 43, "superconducting_temperature_K": 9.8, "superconducting_temperature_at_other_mu_star_K": {"0.10": 13, "0.16": 7.0}, "superconducting_temperature_anisotropic_K": 10, "superconducting_temperature_by_mcmillans_formula_K": 11, "superconducting_temperature_by_allen_and_dynes_formula_K": 11, "superconducting_gap_meV": 1.5, "gap_spread_percent": 43, "london_penetration_depth_nm": 42, "coherence_length_nm": 61, "sommerfeld_coefficient_with_phonon_enhancement_mJ_per_K2_per_mol_of_formula_units": 9.9, "states_of_both_spins_at_fermi_level_per_eV_per_atom": 0.3, "plasma_energy_eV": 6.2, "root_mean_square_fermi_speed_1e6_m_per_s": 0.77, "coupling_weighted_logarithmic_mean_phonon_energy_meV": 31, "coupling_weighted_root_mean_square_phonon_energy_meV": 41, "lambda_times_mean_square_phonon_energy_meV2": 1200, "phonon_energy_below_which_half_of_lambda_lies_meV": 26, "highest_phonon_energy_meV": 79}, "structure": {"cell": {"a": 3.248, "c": 31.789}, "sites": [["Zr", "3a", 0, 0, 0], ["Zr", "6c", 0, 0, 0.248], ["Nb", "3b", 0, 0, 0.5], ["C", "6c", 0, 0, 0.1265], ["N", "6c", 0, 0, 0.3744]], "relaxed_in": "r²SCAN", "starting_structure": "a calculated one, made by putting other elements into a structure from the Materials Project or the Crystallography Open Database and relaxing it with the learned potential PET-OMat"}, "ground_state": {"method": "r²SCAN", "program": "dft", "energy_above_hull_meV_per_atom": 6, "magnetic_order": "none"}, "notes_on_the_results": {"notes": ["The anisotropic transition temperature is from equations that let the gap vary over the Fermi surface, and follow the density of states away from the Fermi level. At a quarter of that temperature, the middle 90% of the states at the Fermi level have gaps of 1.25 to 1.94 meV, a spread of 43% of their mean.", "With an eighth of the points on the mesh for the Fermi surface, λ comes out within 1%, and the transition within 0.1 K. The full mesh's density of states is within 3% of the converged one. The phonons' own mesh wasn't refined. At q = (0, 0, 1.5) and q = (0.5, 0, 0.5) in the reciprocal axes of the cell that is given, where a distortion would double the primitive cell, the phonons are merely interpolated, so an instability there could be missed."]}, "run_times": {"this_property": ["r²SCAN single point, 2 runs (8 atoms): 6 s (98 k-points) and 12 s (1,024 k-points) on 4 vCPUs (Intel Xeon).", "r²SCAN relaxation (8 atoms, 432 k-points, 4 steps): 14 s on 4 vCPUs (Intel Xeon).", "r²SCAN relaxation (8 atoms, 1,024 k-points, 5 steps): 12 s on 16 vCPUs (Intel Xeon).", "r²SCAN DFPT electron–phonon coupling with its ground state, Boltzmann resistivity and Eliashberg equations (8 atoms, 432 k-points, 16-point q-mesh, 8,192-point fine k- and q-mesh): 15 min on 60 vCPUs (Intel Xeon).", "Together these used 15 vCPU-hours."]}}